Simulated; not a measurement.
{"material": "CdSe/Al₀.₆₈₇₅Ga₀.₃₁₂₅P₀.₁₂₅Sb₀.₈₇₅ on GaSb(110)", "family": "junctions between semiconductors of different families", "design": {"substrate": "GaSb", "face": "110", "first": "CdSe", "second": "Al0.6875Ga0.3125P0.125Sb0.875"}, "junction": "CdSe/Al₀.₆₈₇₅Ga₀.₃₁₂₅P₀.₁₂₅Sb₀.₈₇₅ on GaSb(110)", "substrate": "GaSb", "face": "110", "method": "VASP. Each layer is strained to the substrate's lattice and relaxed in r²SCAN+rVV10. Its band edges are HSE06's, plus the shift that spin–orbit coupling gives the valence edge in r²SCAN. A superlattice of the two, relaxed in r²SCAN, lines them up. An alloy's conduction edge is the centre of its lowest unfolded valley. Its valence edge comes from the centre of its cell's three top levels, split again by the standard three-band formula, with its parents' calculated splitting under this strain and the cell's own strength of spin–orbit coupling.", "check_against_measurements": {"summary": "Against 14 measured junctions between families, the barrier for holes missed by 0.38 eV on average and by up to 0.75. Ten have germanium or its tin alloy as one side, six of them from one laboratory, and all ten steps came out too large in size. Only two join a III–V to a II–VI, and both came out about 0.2 eV too small. The other two, with silicon and copper chloride, came out 0.6 eV too small, and silicon-rich layers were left out of these rules after that was seen. Ten were measured on (001), where the offset depends on the interface's make-up, and all were calculated on (110). Barriers for electrons missed by 0.34 on average, their changes were no better than predicting none, and the gaps weren't scored.", "properties": {"barrier for holes": {"bar": "missed, with values 0.38 eV off on average against a bar of 0.34, though its error in a change is 0.17 where predicting no change has 0.49", "least_change_taken_as_resolved": "0.65 eV"}}, "failed": {"barrier for electrons": "an error in a change of 0.34 eV, against a bar of 0.17 and 0.33 for predicting no change"}}, "limits": "The atoms are at rest and the interfaces abrupt. Each layer is taken as coherent and uniform, whether or not it could be grown so. This method's gaps are mostly too small, by up to about 0.3 eV in cubic III–V compounds, 0.5 in cubic II–VI ones and 0.9 in ZnO, so it can close a narrow gap that is really open. Real interfaces between families mix and dope each other, which is left out. Against the centre of the top levels in cells of 256 atoms, in r²SCAN without spin–orbit coupling, an alloy's valence edge was mostly within 0.04 eV, but up to 0.12 too low in alloys of very unlike anions, whose highest, partly localised level lay up to 0.18 above it. The small cell also mixes the valleys, so the conduction edge can lie 0.3 eV above the cell's lowest level, and is then uncertain by about 0.1.", "definition": "A barrier is the step in energy that a carrier meets in passing from the first layer into the second, as the mean of the superlattice's two interfaces. For electrons it is the second layer's conduction edge less the first's, and for holes the first layer's valence edge less the second's.", "barriers_eV": {"HSE06": {"electrons": 1.157, "holes": -1.183}, "HSE06 with spin–orbit coupling": {"electrons": 1.157, "holes": -1.233}}, "alignment_as_calculated": "of type II, with electrons in the first layer and holes in the second, whose edges lie 0.16 eV apart (within the method's error of touching)", "first_layer": {"material": "CdSe", "cell": "four atoms", "unstrained_a_by_Vegards_law_A": 6.115, "mean_strain_in_plane_percent": -0.1, "strain_along_growth_axis_percent": 0.06, "mean_tensile_stress_in_plane_GPa": -0.1, "mean_bond_lengths_A": {"Cd–Se": 2.647}, "band_gap_eV": {"HSE06": 1.505, "HSE06 with spin–orbit coupling": 1.389}, "HSE06_valleys_above_conduction_edge_eV": {"Γ": [0.0], "L": [1.85, 1.85, 1.85, 1.85], "X": [2.47, 2.47, 2.47], "Δ": [2.58, 2.58, 2.57]}, "r2SCAN_splitting_of_top_two_valence_bands_eV": 0.003, "structure_before_relaxing": {"cell_A": [[4.32, 0.0, 0.0], [0.0, 6.109, 0.0], [0.0, 0.0, 4.327]], "symbols": ["Cd", "Se", "Cd", "Se"], "positions_A": [[0.0, 0.0, 1.082], [0.0, 1.527, 3.245], [2.16, 3.054, 3.245], [2.16, 4.582, 1.082]]}, "structure_after_relaxing": {"cell_A": [[4.32, 0.0, 0.0], [0.0, 6.109, 0.0], [0.0, 0.0, 4.327]], "symbols": ["Cd", "Se", "Cd", "Se"], "positions_A": [[0.0, 0.0, 1.082], [0.0, 1.527, 3.245], [2.16, 3.054, 3.245], [2.16, 4.582, 1.082]]}}, "second_layer": {"material": "Al0.6875Ga0.3125P0.125Sb0.875", "cell": "one special quasirandom structure of 32 atoms", "unstrained_a_by_Vegards_law_A": 6.061, "mean_strain_in_plane_percent": 0.79, "strain_along_growth_axis_percent": -0.45, "mean_tensile_stress_in_plane_GPa": 1.0, "mean_bond_lengths_A": {"Al–P": 2.453, "Al–Sb": 2.667, "Ga–P": 2.442, "Ga–Sb": 2.655}, "band_gap_eV": {"HSE06": 1.479, "HSE06 with spin–orbit coupling": 1.313}, "HSE06_valleys_above_conduction_edge_eV": {"L": [0.0, 0.0, 0.11, 0.11], "X": [0.08, 0.08, 0.04], "Δ": [0.06, 0.05, 0.05], "Γ": [0.14]}, "splitting_of_top_two_valence_bands_from_its_parents_under_this_strain_eV": 0.063, "small_cells_own_highest_level_above_the_valence_edge_eV": 0.016, "structure_before_relaxing": {"cell_A": [[8.639, 0.0, 0.0], [0.0, 12.218, 0.0], [0.0, 0.0, 8.531]], "symbols": ["Al", "Sb", "Ga", "Sb", "Al", "Sb", "Al", "Sb", "Ga", "Sb", "Al", "Sb", "Ga", "Sb", "Ga", "Sb", "Al", "Sb", "Al", "Sb", "Al", "Sb", "Al", "Sb", "Al", "Sb", "Al", "Sb", "Ga", "P", "Al", "P"], "positions_A": [[0.0, 0.0, 1.066], [0.0, 1.527, 3.199], [2.16, 3.054, 3.199], [2.16, 4.582, 1.066], [0.0, 0.0, 5.332], [0.0, 1.527, 7.465], [2.16, 3.054, 7.465], [2.16, 4.582, 5.332], [0.0, 6.109, 1.066], [0.0, 7.636, 3.199], [2.16, 9.164, 3.199], [2.16, 10.691, 1.066], [0.0, 6.109, 5.332], [0.0, 7.636, 7.465], [2.16, 9.164, 7.465], [2.16, 10.691, 5.332], [4.32, 0.0, 1.066], [4.32, 1.527, 3.199], [6.48, 3.054, 3.199], [6.48, 4.582, 1.066], [4.32, 0.0, 5.332], [4.32, 1.527, 7.465], [6.48, 3.054, 7.465], [6.48, 4.582, 5.332], [4.32, 6.109, 1.066], [4.32, 7.636, 3.199], [6.48, 9.164, 3.199], [6.48, 10.691, 1.066], [4.32, 6.109, 5.332], [4.32, 7.636, 7.465], [6.48, 9.164, 7.465], [6.48, 10.691, 5.332]]}, "structure_after_relaxing": {"cell_A": [[8.639, 0.0, 0.0], [0.0, 12.218, 0.0], [0.0, 0.0, 8.533]], "symbols": ["Al", "Sb", "Ga", "Sb", "Al", "Sb", "Al", "Sb", "Ga", "Sb", "Al", "Sb", "Ga", "Sb", "Ga", "Sb", "Al", "Sb", "Al", "Sb", "Al", "Sb", "Al", "Sb", "Al", "Sb", "Al", "Sb", "Ga", "P", "Al", "P"], "positions_A": [[-0.003, -0.047, 1.046], [-0.015, 1.5, 3.231], [2.187, 3.063, 3.23], [2.184, 4.631, 1.049], [-0.165, -0.173, 5.357], [-0.029, 1.488, 7.432], [2.155, 3.015, 7.448], [2.188, 4.635, 5.36], [-0.015, 6.14, 1.063], [-0.033, 7.669, 3.228], [2.162, 9.144, 3.209], [2.186, 10.64, 1.029], [0.005, 6.106, 5.342], [-0.006, 7.676, 7.444], [2.305, 9.036, 7.444], [2.175, 10.664, 5.363], [4.327, -0.012, 1.067], [4.341, 1.5, 3.233], [6.46, 3.098, 3.197], [6.451, 4.651, 1.039], [4.471, -0.144, 5.336], [4.344, 1.493, 7.433], [6.481, 3.059, 7.467], [6.453, 4.646, 5.358], [4.339, 6.283, 0.895], [4.349, 7.671, 3.219], [6.468, 9.274, 3.365], [6.458, 10.636, 1.051], [4.319, 6.234, 5.465], [4.346, 7.689, 7.422], [6.338, 9.146, 7.327], [6.448, 10.641, 5.371]]}}, "superlattice_before_relaxing": {"cell_A": [[8.639, 0.0, 0.0], [0.0, 12.218, 0.0], [0.0, 0.0, 34.371]], "symbols": ["Cd", "Se", "Cd", "Se", "Cd", "Se", "Cd", "Se", "Cd", "Se", "Cd", "Se", "Cd", "Se", "Cd", "Se", "Cd", "Se", "Cd", "Se", "Cd", "Se", "Cd", "Se", "Cd", "Se", "Cd", "Se", "Cd", "Se", "Cd", "Se", "Cd", "Se", "Cd", "Se", "Cd", "Se", "Cd", "Se", "Cd", "Se", "Cd", "Se", "Cd", "Se", "Cd", "Se", "Cd", "Se", "Cd", "Se", "Cd", "Se", "Cd", "Se", "Cd", "Se", "Cd", "Se", "Cd", "Se", "Cd", "Se", "Al", "Sb", "Ga", "Sb", "Al", "Sb", "Al", "Sb", "Ga", "Sb", "Al", "Sb", "Ga", "Sb", "Ga", "Sb", "Al", "Sb", "Al", "Sb", "Al", "Sb", "Al", "Sb", "Al", "Sb", "Al", "Sb", "Ga", "P", "Al", "P", "Al", "Sb", "Ga", "Sb", "Al", "Sb", "Al", "Sb", "Ga", "Sb", "Al", "Sb", "Ga", "Sb", "Ga", "Sb", "Al", "Sb", "Al", "Sb", "Al", "Sb", "Al", "Sb", "Al", "Sb", "Al", "Sb", "Ga", "P", "Al", "P"], "positions_A": [[0.0, -0.0, 1.082], [0.0, 1.527, 3.245], [2.16, 3.054, 3.245], [2.16, 4.582, 1.082], [0.0, -0.0, 5.408], [0.0, 1.527, 7.571], [2.16, 3.054, 7.571], [2.16, 4.582, 5.408], [0.0, -0.0, 9.735], [0.0, 1.527, 11.898], [2.16, 3.054, 11.898], [2.16, 4.582, 9.735], [0.0, -0.0, 14.061], [0.0, 1.527, 16.224], [2.16, 3.054, 16.224], [2.16, 4.582, 14.061], [0.0, 6.109, 1.082], [0.0, 7.636, 3.245], [2.16, 9.164, 3.245], [2.16, 10.691, 1.082], [0.0, 6.109, 5.408], [0.0, 7.636, 7.571], [2.16, 9.164, 7.571], [2.16, 10.691, 5.408], [0.0, 6.109, 9.735], [0.0, 7.636, 11.898], [2.16, 9.164, 11.898], [2.16, 10.691, 9.735], [0.0, 6.109, 14.061], [0.0, 7.636, 16.224], [2.16, 9.164, 16.224], [2.16, 10.691, 14.061], [4.32, -0.0, 1.082], [4.32, 1.527, 3.245], [6.48, 3.054, 3.245], [6.48, 4.582, 1.082], [4.32, -0.0, 5.408], [4.32, 1.527, 7.571], [6.48, 3.054, 7.571], [6.48, 4.582, 5.408], [4.32, -0.0, 9.735], [4.32, 1.527, 11.898], [6.48, 3.054, 11.898], [6.48, 4.582, 9.735], [4.32, -0.0, 14.061], [4.32, 1.527, 16.224], [6.48, 3.054, 16.224], [6.48, 4.582, 14.061], [4.32, 6.109, 1.082], [4.32, 7.636, 3.245], [6.48, 9.164, 3.245], [6.48, 10.691, 1.082], [4.32, 6.109, 5.408], [4.32, 7.636, 7.571], [6.48, 9.164, 7.571], [6.48, 10.691, 5.408], [4.32, 6.109, 9.735], [4.32, 7.636, 11.898], [6.48, 9.164, 11.898], [6.48, 10.691, 9.735], [4.32, 6.109, 14.061], [4.32, 7.636, 16.224], [6.48, 9.164, 16.224], [6.48, 10.691, 14.061], [8.636, 12.171, 18.352], [8.624, 1.5, 20.537], [2.187, 3.063, 20.536], [2.184, 4.631, 18.356], [8.475, 12.045, 22.663], [8.61, 1.488, 24.738], [2.155, 3.015, 24.754], [2.188, 4.635, 22.666], [8.625, 6.14, 18.37], [8.606, 7.669, 20.534], [2.162, 9.144, 20.515], [2.186, 10.64, 18.335], [0.005, 6.106, 22.648], [8.633, 7.676, 24.75], [2.305, 9.036, 24.75], [2.175, 10.664, 22.669], [4.327, 12.206, 18.373], [4.341, 1.5, 20.539], [6.46, 3.098, 20.503], [6.451, 4.651, 18.345], [4.471, 12.074, 22.642], [4.344, 1.493, 24.739], [6.481, 3.059, 24.773], [6.453, 4.646, 22.665], [4.339, 6.283, 18.201], [4.349, 7.671, 20.525], [6.468, 9.274, 20.671], [6.458, 10.636, 18.357], [4.319, 6.234, 22.771], [4.346, 7.689, 24.728], [6.338, 9.146, 24.633], [6.448, 10.641, 22.677], [8.636, 12.171, 26.885], [8.624, 1.5, 29.069], [2.187, 3.063, 29.069], [2.184, 4.631, 26.888], [8.475, 12.045, 31.195], [8.61, 1.488, 33.27], [2.155, 3.015, 33.286], [2.188, 4.635, 31.199], [8.625, 6.14, 26.902], [8.606, 7.669, 29.067], [2.162, 9.144, 29.047], [2.186, 10.64, 26.868], [0.005, 6.106, 31.181], [8.633, 7.676, 33.282], [2.305, 9.036, 33.283], [2.175, 10.664, 31.201], [4.327, 12.206, 26.906], [4.341, 1.5, 29.072], [6.46, 3.098, 29.036], [6.451, 4.651, 26.877], [4.471, 12.074, 31.175], [4.344, 1.493, 33.272], [6.481, 3.059, 33.306], [6.453, 4.646, 31.197], [4.339, 6.283, 26.733], [4.349, 7.671, 29.058], [6.468, 9.274, 29.204], [6.458, 10.636, 26.89], [4.319, 6.234, 31.304], [4.346, 7.689, 33.261], [6.338, 9.146, 33.165], [6.448, 10.641, 31.21]]}, "superlattice_after_relaxing": {"cell_A": [[8.639, 0.0, 0.0], [0.0, 12.218, 0.0], [0.0, 0.0, 34.371]], "symbols": ["Cd", "Se", "Cd", "Se", "Cd", "Se", "Cd", "Se", "Cd", "Se", "Cd", "Se", "Cd", "Se", "Cd", "Se", "Cd", "Se", "Cd", "Se", "Cd", "Se", "Cd", "Se", "Cd", "Se", "Cd", "Se", "Cd", "Se", "Cd", "Se", "Cd", "Se", "Cd", "Se", "Cd", "Se", "Cd", "Se", "Cd", "Se", "Cd", "Se", "Cd", "Se", "Cd", "Se", "Cd", "Se", "Cd", "Se", "Cd", "Se", "Cd", "Se", "Cd", "Se", "Cd", "Se", "Cd", "Se", "Cd", "Se", "Al", "Sb", "Ga", "Sb", "Al", "Sb", "Al", "Sb", "Ga", "Sb", "Al", "Sb", "Ga", "Sb", "Ga", "Sb", "Al", "Sb", "Al", "Sb", "Al", "Sb", "Al", "Sb", "Al", "Sb", "Al", "Sb", "Ga", "P", "Al", "P", "Al", "Sb", "Ga", "Sb", "Al", "Sb", "Al", "Sb", "Ga", "Sb", "Al", "Sb", "Ga", "Sb", "Ga", "Sb", "Al", "Sb", "Al", "Sb", "Al", "Sb", "Al", "Sb", "Al", "Sb", "Al", "Sb", "Ga", "P", "Al", "P"], "positions_A": [[0.02, -0.185, 0.976], [0.008, 1.313, 3.199], [2.165, 2.87, 3.151], [2.224, 4.497, 0.994], [-0.002, -0.183, 5.387], [-0.001, 1.322, 7.562], [2.16, 2.861, 7.52], [2.156, 4.373, 5.342], [-0.004, -0.201, 9.735], [-0.003, 1.314, 11.913], [2.16, 2.852, 11.861], [2.161, 4.38, 9.698], [-0.005, -0.236, 14.071], [0.004, 1.385, 16.226], [2.154, 3.02, 16.316], [2.16, 4.376, 14.029], [0.006, 6.056, 0.975], [0.002, 7.425, 3.26], [2.167, 8.941, 3.206], [2.199, 10.447, 1.008], [-0.004, 5.906, 5.423], [-0.004, 7.437, 7.576], [2.161, 8.964, 7.52], [2.156, 10.49, 5.356], [-0.002, 5.914, 9.748], [-0.004, 7.429, 11.921], [2.16, 8.953, 11.846], [2.159, 10.484, 9.693], [-0.001, 5.902, 14.094], [0.003, 7.457, 16.269], [2.134, 9.08, 16.291], [2.159, 10.467, 14.016], [4.296, -0.107, 1.031], [4.315, 1.326, 3.264], [6.479, 2.842, 3.182], [6.429, 4.52, 1.071], [4.322, -0.205, 5.422], [4.319, 1.322, 7.578], [6.477, 2.858, 7.528], [6.482, 4.368, 5.354], [4.321, -0.202, 9.747], [4.32, 1.314, 11.918], [6.477, 2.852, 11.849], [6.475, 4.383, 9.695], [4.322, -0.237, 14.072], [4.315, 1.393, 16.212], [6.485, 2.991, 16.271], [6.478, 4.38, 14.009], [4.337, 6.252, 0.743], [4.317, 7.406, 3.16], [6.472, 8.931, 3.142], [6.435, 10.473, 0.923], [4.322, 5.902, 5.348], [4.321, 7.425, 7.526], [6.475, 8.976, 7.501], [6.484, 10.48, 5.31], [4.319, 5.927, 9.723], [4.321, 7.423, 11.918], [6.477, 8.966, 11.876], [6.477, 10.476, 9.697], [4.318, 5.902, 14.104], [4.312, 7.48, 16.295], [6.501, 9.073, 16.374], [6.478, 10.452, 14.075], [8.639, 12.398, 18.335], [8.621, 1.678, 20.556], [2.18, 3.206, 20.638], [2.162, 4.73, 18.474], [8.475, 12.214, 22.674], [8.611, 1.68, 24.738], [2.155, 3.207, 24.805], [2.19, 4.828, 22.723], [8.628, 6.229, 18.433], [8.606, 7.881, 20.511], [2.166, 9.36, 20.528], [2.155, 10.877, 18.369], [0.006, 6.301, 22.63], [8.633, 7.862, 24.746], [2.305, 9.225, 24.796], [2.177, 10.84, 22.708], [4.321, 12.377, 18.3], [4.344, 1.669, 20.496], [6.468, 3.263, 20.579], [6.477, 4.734, 18.393], [4.47, 12.256, 22.626], [4.344, 1.686, 24.725], [6.481, 3.253, 24.82], [6.449, 4.844, 22.713], [4.332, 6.266, 18.41], [4.354, 7.875, 20.566], [6.471, 9.491, 20.731], [6.484, 10.877, 18.464], [4.316, 6.438, 22.807], [4.345, 7.879, 24.763], [6.337, 9.332, 24.682], [6.445, 10.826, 22.739], [8.636, 12.369, 26.89], [8.623, 1.696, 29.071], [2.188, 3.247, 29.126], [2.186, 4.816, 26.941], [8.466, 12.273, 31.206], [8.606, 1.663, 33.308], [2.166, 3.15, 33.335], [2.188, 4.818, 31.264], [8.625, 6.324, 26.896], [8.607, 7.858, 29.056], [2.16, 9.345, 29.097], [2.184, 10.837, 26.908], [0.003, 6.289, 31.159], [8.621, 7.845, 33.253], [2.297, 9.165, 33.234], [2.171, 10.897, 31.244], [4.327, 12.401, 26.897], [4.343, 1.69, 29.066], [6.46, 3.289, 29.104], [6.449, 4.836, 26.934], [4.482, 12.288, 31.18], [4.352, 1.655, 33.297], [6.474, 3.214, 33.41], [6.452, 4.823, 31.288], [4.337, 6.467, 26.748], [4.349, 7.872, 29.042], [6.472, 9.469, 29.231], [6.461, 10.834, 26.923], [4.321, 6.424, 31.259], [4.356, 7.9, 33.156], [6.347, 9.312, 33.134], [6.455, 10.853, 31.229]]}, "run_times": ["r²SCAN+rVV10 relaxation of a strained layer in VASP, 2 runs (4 to 32 atoms): 61 to 1,519 s each on 16 vCPUs (AMD EPYC, Intel Xeon).", "r²SCAN and HSE06 levels of a strained layer in VASP, 2 runs (4 to 32 atoms): 101 to 908 s each on 16 vCPUs (AMD EPYC, Intel Xeon).", "r²SCAN levels of a strained layer, without and with spin–orbit coupling, in VASP, 2 runs (4 to 32 atoms): 48 to 504 s each on 16 vCPUs (AMD EPYC, Intel Xeon).", "r²SCAN relaxation of the superlattice in VASP (128 atoms): 4,214 s on 60 vCPUs (AMD EPYC)."]}